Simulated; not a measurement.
{"material": "amorphous Zr₄₂Al₂₈Si₂₁Cu₉", "family": "amorphous metals", "design": {"base": "Zr", "second": "Si", "second_percent": 21, "third": "Al", "third_percent": 28, "fourth": "Cu", "fourth_percent": 9}, "nominal_atomic_percent": {"Al": 28.0, "Cu": 9.0, "Si": 21.0, "Zr": 42.0}, "method": "One cell of this glass, which learned potentials quenched from the melt and DFT then relaxed. One cell's values scatter about the glass's. So fast a quench leaves more disorder than a real glass has, and the composition may really crystallise or unmix. VASP then calculated the cells in r²SCAN at one k-point, without spin. A cell counts as relaxed if no force is over 0.15 eV/Å. For the moduli, our DFT code relaxed the atoms of this cell further, to a tolerance of 0.01 eV/Å, in r²SCAN at one k-point, at VASP's volume and with spin treated as in VASP. No atom moved by more than 0.05 Å. Our DFT code then relaxed the atoms again under each of six strains, at ±1%. A cell gives no moduli if an atom then moves by over 0.15 Å. One k-point is coarse for a metal, so a finer mesh could move the moduli either way. The moduli are Voigt's averages, an upper bound. Neighbours are counted within the mean of their solid-angle shells, and their means are over the atoms. The mean bond length averages each kind of bond's median. The formation energy is from the elements' crystals and molecules, whose runs had their own cutoff and k-meshes, with no correction.", "check_against_measurements": {"summary": "Against measurements on amorphous metals, this method's mean error, and its root-mean-square error in a change, were: density 3% high and 9% (31 cases); Young's modulus 9% low and 17% (58 cases, and 2 with no value). Over amorphous materials of all sorts, they were 1% high and 2% for 50 bond lengths, and 1% high and 13% for 53 coordination numbers. No formation energy or thermal conductivity was compared. Magnetisations were compared almost only for alloys rich in Fe, Co and Ni. The spins start parallel, so a dilute alloy can keep a moment here and really be no ferromagnet, as Co₄₅Y₅₅ did, with 0.12 T. Moduli for which DFT relaxed the atoms under strain, as here, weren't compared with measurements. In those that were, a learned potential proposed how the atoms shift, which relaxes them less fully, and so gives stiffer values. So this record's method is probably further below measured moduli, on average, than that comparison shows.", "properties": {"density": {"bar": "missed, with an error in a change of 9%, against a bar of 5.5% and 80% for predicting no change", "least_change_taken_as_resolved": "10%"}, "Young's modulus": {"bar": "unchecked", "least_change_taken_as_resolved": "22%"}}}, "atoms_in_the_cell": {"Al": 29, "Cu": 9, "Si": 21, "Zr": 43}, "density_g_per_cm3": 5.263, "youngs_modulus_gpa": 116.227, "mean_coordination": 11.804, "mean_bond_length_angstrom": 2.95, "formation_energy_ev_per_atom": -0.473, "bulk_modulus_gpa": 114.371, "shear_modulus_gpa": 43.674, "failures": [], "structure_from_the_learned_potential": {"cubic_cell_side_angstrom": 12.293, "positions_angstrom": {"Al": [[7.974, 3.618, 0.893], [3.123, 12.165, 10.498], [1.004, 2.908, 0.329], [6.079, 8.334, 9.869], [0.572, 9.73, 5.897], [0.555, 2.35, 2.964], [3.463, 7.938, 8.804], [11.611, 7.751, 0.819], [8.118, 10.042, 5.349], [0.973, 3.427, 6.582], [0.794, 9.857, 1.529], [4.913, 11.231, 1.697], [0.906, 8.327, 3.78], [2.719, 8.011, 1.962], [3.901, 9.708, 10.723], [9.176, 8.746, 0.641], [8.394, 3.939, 3.859], [7.687, 6.118, 9.48], [9.073, 2.225, 5.823], [0.455, 7.464, 8.697], [0.54, 3.128, 10.048], [7.882, 0.22, 4.614], [6.407, 3.242, 7.314], [5.1, 8.782, 2.987], [6.352, 9.324, 0.259], [11.591, 1.519, 5.165], [11.134, 3.744, 1.648], [2.776, 11.398, 6.367], [3.873, 5.905, 1.094]], "Cu": [[9.966, 4.401, 9.263], [8.292, 9.633, 10.978], [0.569, 12.267, 6.564], [3.173, 9.961, 0.693], [11.431, 6.645, 3.567], [9.353, 7.299, 11.033], [4.466, 7.932, 12.266], [11.793, 1.208, 1.162], [11.364, 9.5, 7.876]], "Si": [[4.616, 1.084, 6.656], [7.181, 10.799, 9.373], [5.467, 4.009, 0.346], [11.558, 5.177, 7.552], [9.854, 11.442, 3.543], [4.368, 3.671, 8.792], [11.706, 11.759, 8.614], [10.198, 6.847, 8.911], [6.003, 9.065, 6.885], [8.782, 2.382, 8.849], [2.124, 4.958, 11.704], [4.187, 0.805, 3.149], [8.347, 0.657, 0.286], [5.037, 1.298, 9.2], [9.178, 6.265, 4.323], [8.999, 4.95, 11.342], [6.164, 4.985, 5.305], [3.218, 6.369, 6.798], [1.372, 10.453, 11.468], [1.739, 4.174, 4.263], [7.572, 7.873, 2.293]], "Zr": [[6.788, 3.293, 10.281], [6.919, 6.462, 12.22], [1.674, 10.234, 8.758], [10.227, 2.552, 11.479], [4.537, 5.764, 10.56], [11.739, 5.6, 11.172], [4.724, 10.935, 8.317], [0.132, 11.674, 3.575], [3.534, 2.579, 11.189], [3.543, 8.764, 5.875], [10.099, 8.873, 3.294], [8.427, 8.851, 8.099], [0.95, 6.289, 5.75], [5.973, 12.04, 11.346], [6.906, 7.595, 4.936], [2.777, 10.579, 3.534], [2.295, 0.327, 1.178], [1.003, 5.613, 1.995], [0.332, 0.487, 10.851], [9.529, 1.646, 2.681], [7.3, 0.455, 7.478], [2.334, 1.521, 8.257], [10.504, 7.63, 6.24], [5.61, 6.179, 7.664], [3.733, 3.81, 6.138], [3.422, 3.32, 2.291], [8.67, 5.044, 6.888], [1.818, 7.683, 11.393], [10.575, 11.272, 0.737], [9.375, 12.157, 10.027], [11.075, 4.243, 4.727], [3.697, 6.217, 4.045], [11.171, 2.116, 7.955], [10.299, 11.444, 6.296], [6.332, 5.366, 2.662], [9.526, 5.924, 1.589], [5.374, 11.235, 4.921], [7.635, 10.776, 2.284], [2.381, 1.42, 4.881], [6.089, 1.609, 1.505], [11.251, 9.319, 10.497], [2.067, 5.064, 8.833], [6.07, 2.322, 4.618]]}}, "structure_relaxed_by_dft": {"cubic_cell_side_angstrom": 12.278, "positions_angstrom": {"Al": [[7.986, 3.571, 0.902], [3.111, 12.158, 10.447], [1.033, 2.89, 0.344], [6.116, 8.298, 9.952], [0.561, 9.723, 5.911], [0.55, 2.33, 2.973], [3.435, 7.897, 8.81], [11.667, 7.674, 0.893], [8.062, 10.074, 5.288], [0.991, 3.482, 6.607], [0.696, 9.953, 1.422], [4.862, 11.175, 1.688], [0.76, 8.406, 3.72], [2.623, 7.973, 1.971], [3.891, 9.69, 10.737], [9.194, 8.691, 0.668], [8.389, 3.947, 3.95], [7.689, 6.041, 9.474], [9.041, 2.246, 5.939], [0.463, 7.459, 8.687], [0.646, 3.098, 10.039], [7.877, 0.265, 4.62], [6.489, 3.23, 7.313], [5.035, 8.727, 2.981], [6.387, 9.272, 0.267], [11.58, 1.521, 5.21], [11.139, 3.727, 1.611], [2.78, 11.405, 6.359], [3.871, 5.897, 1.125]], "Cu": [[9.971, 4.405, 9.238], [8.363, 9.761, 11.064], [0.554, 12.247, 6.645], [3.112, 9.909, 0.72], [11.408, 6.661, 3.536], [9.321, 7.296, 11.016], [4.476, 7.917, 12.271], [11.775, 1.208, 1.176], [11.304, 9.441, 7.938]], "Si": [[4.623, 1.05, 6.652], [7.172, 10.714, 9.374], [5.499, 4.004, 0.361], [11.558, 5.203, 7.543], [9.817, 11.463, 3.511], [4.427, 3.64, 8.802], [11.606, 11.681, 8.65], [10.179, 6.865, 8.884], [6.051, 9.158, 6.761], [8.76, 2.431, 8.725], [2.13, 4.924, 11.689], [4.113, 0.779, 3.138], [8.255, 0.839, 0.154], [5.045, 1.239, 9.195], [9.19, 6.273, 4.294], [9.0, 4.903, 11.335], [6.189, 4.952, 5.325], [3.254, 6.363, 6.772], [1.442, 10.406, 11.391], [1.75, 4.158, 4.282], [7.477, 7.91, 2.265]], "Zr": [[6.804, 3.089, 10.357], [6.931, 6.394, 12.217], [1.671, 10.236, 8.733], [10.28, 2.529, 11.427], [4.569, 5.732, 10.568], [11.74, 5.571, 11.137], [4.722, 10.89, 8.315], [0.104, 11.648, 3.593], [3.586, 2.564, 11.199], [3.574, 8.754, 5.81], [10.027, 8.888, 3.287], [8.411, 8.828, 8.07], [0.985, 6.36, 5.696], [5.973, 11.94, 11.333], [6.88, 7.571, 4.904], [2.718, 10.588, 3.536], [2.316, 0.337, 1.138], [1.026, 5.54, 2.032], [0.317, 0.456, 10.855], [9.451, 1.69, 2.631], [7.264, 0.333, 7.459], [2.381, 1.556, 8.242], [10.506, 7.637, 6.19], [5.632, 6.259, 7.662], [3.771, 3.793, 6.146], [3.428, 3.308, 2.312], [8.7, 5.131, 6.884], [1.83, 7.653, 11.364], [10.424, 11.348, 0.654], [9.302, 12.236, 9.983], [11.096, 4.255, 4.734], [3.718, 6.184, 4.02], [11.215, 2.125, 7.979], [10.299, 11.386, 6.272], [6.33, 5.35, 2.667], [9.517, 5.908, 1.602], [5.334, 11.269, 4.836], [7.617, 10.855, 2.199], [2.343, 1.439, 4.898], [5.972, 1.583, 1.437], [11.277, 9.315, 10.602], [2.133, 5.075, 8.848], [5.984, 2.301, 4.572]]}}, "run_times": ["tight r²SCAN relaxation in our DFT code, 6 runs (98 to 102 atoms): 22 to 41 s each on 16 vCPUs (AMD EPYC, Intel Xeon).", "r²SCAN relaxations in our DFT code at a strain of each sign, 24 runs (98 to 102 atoms): 42 to 189 s each on 16 vCPUs (AMD EPYC, Intel Xeon)."]}